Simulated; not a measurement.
{"formula": "Mg3CrN4", "space_group": "Pmn2_1", "property": "orbital make-up of the electronic states", "method": {"name": "r²SCAN, with Löwdin's projections of the states", "program": "our DFT code", "known_error": "In our tests on 61 crystals, our DFT code and VASP agreed within 0.05 eV on a centre and 1 point on a share nine times in ten, but another choice of orbitals often changes a share by 10 to 60% of itself, and typically moves a centre by 0.1 eV, or by 0.3 for an early metal's d and 0.7 for a metal's p."}, "notes": ["Our DFT code projects the states on free atoms' orbitals, made orthogonal by Löwdin's method, and our own script averages over energy, so counts and shares are approximate.", "A shell's centre is the mean energy of the middle 80% of its filled states, over all its element's atoms, and its marks are the means around their 10% and 90% points. Its count includes its share of the bonds, so a formally empty shell has one too.", "What a shell has below the lowest energy that is counted, as in the 2s bands of N, O and F, is left out, so its count can be short.", "Energies are from the valence-band top, and states are counted down to −12 eV. A shell may have gaps between its marks, so its centre is a mean and needn't be a level. Weight in a distant band can pull a mark far out, and the centre too.", "The shares of the highest filled and the lowest empty state are means over any states that are degenerate with them. Those within 0.3 eV can differ, since a flatter band nearby can outweigh that state.", "The rest of the states lies in shells that aren't named, such as most elements' outer s, or in no orbital, as between the atoms. Most metals' empty p shells aren't projected on, so their neighbours' counts and shares take in part of that weight.", "The remaining notes are on the crystal's structure and ground state.", "The gap in r²SCAN is typically 20 to 30% too narrow, by our tests."], "values": {"filled_shells": {"Cr 3d": {"electrons_per_atom": 4.2, "centre_eV": -3.4, "lower_mark_eV": -4.3, "upper_mark_eV": -2.1}, "N 2p": {"electrons_per_atom": 4.5, "centre_eV": -2.14, "lower_mark_eV": -4.1, "upper_mark_eV": -0.4}}, "shares_within_0.3_eV_of_the_valence_band_top_percent": {"N 2p": 96, "Cr 3d": 1, "the rest": 3}, "shares_within_0.3_eV_of_the_conduction_band_bottom_percent": {"Cr 3d": 56, "N 2p": 29, "the rest": 14}, "shares_of_the_highest_filled_state_percent": {"N 2p": 98, "the rest": 2}, "shares_of_the_lowest_empty_state_percent": {"Cr 3d": 59, "N 2p": 23, "the rest": 18}}, "structure": {"cell": {"a": 6.556, "b": 5.678, "c": 5.147}, "sites": [["Mg", "2a", 0, 0.1525, 0], ["Mg", "4b", 0.247, 0.3282, 0.4983], ["Cr", "2a", 0, 0.8259, 0.4885], ["N", "2a", 0, 0.1176, 0.5916], ["N", "2a", 0, 0.8214, 0.1561], ["N", "4b", 0.2215, 0.6821, 0.5934]], "relaxed_in": "r²SCAN", "starting_structure": "a calculated one from the Alexandria database"}, "ground_state": {"method": "r²SCAN", "program": "our DFT code", "energy_above_hull_meV_per_atom": 0, "magnetic_order": "none"}, "run_times": {"this_property": ["Our DFT code, r²SCAN single point with density of states (16 atoms, 100 k-points, 990-point k-mesh for the density of states): 29 s on 16 vCPUs (AMD EPYC)."]}}